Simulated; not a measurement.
{"formula": "LuBi(BO3)2", "space_group": "R-3", "property": "spin–orbit splittings at the band edges", "method": {"name": "r²SCAN with spin–orbit coupling", "program": "dft", "known_error": "In our tests on 11 semiconductors with no atom heavier than tellurium, r²SCAN's split-off energies were typically 5% under the measured ones (in Carrier and Wei, arXiv:cond-mat/0403409), while its gaps are usually too narrow, and its spin splittings have had only one test against measurement (Sakano et al., arXiv:1205.3005)."}, "notes": ["The bands, and so the gap, were made self-consistent with spin–orbit coupling, with no atom moved.", "The crystal has an inversion, which with time reversal keeps every level twofold, so no band's spins are split.", "r²SCAN puts lutetium's filled 4f level too high, so it may form the valence top here or mix into it, where a real crystal's doesn't.", "Coordinates of k are in the reciprocal axes of the conventional cell.", "The remaining notes are on the crystal's structure and ground state.", "With spin–orbit coupling a gap in r²SCAN is usually too narrow, so it needn't be nearer the real one than the gap without."], "values": {"r²SCAN_gap_without_the_coupling_eV": 4.39, "r²SCAN_gap_with_the_coupling_eV": 3.47, "valence_top_at": "near k = (0.19, 0.16, 0.56)", "conduction_bottom_at": "zone-boundary point k = (0.5, 0, 0.5)", "valence_spin_splitting_meV": 0, "valence_spin_splitting_coefficient_α_eV_Å": 0, "conduction_spin_splitting_meV": 0, "conduction_spin_splitting_coefficient_α_eV_Å": 0}, "structure": {"cell": {"a": 5.025, "c": 16.617}, "sites": [["Lu", "3a", 0, 0, 0], ["Bi", "3b", 0, 0, 0.5], ["B", "6c", 0, 0, 0.2528], ["O", "18f", 0.0215, 0.2844, 0.7473]], "relaxed_in": "r²SCAN", "starting_structure": "a calculated one, made by putting other elements into a structure from the Materials Project or the Crystallography Open Database and relaxing it with the learned potential PET-OMat"}, "ground_state": {"method": "r²SCAN", "program": "dft", "energy_above_hull_meV_per_atom": 11, "magnetic_order": "none"}, "notes_on_the_results": {"notes": ["Without the coupling, the conduction edge at the zone-boundary point k = (0.5, 0, 0.5) has three levels within 1.32 eV. With it, the second pair of levels there lies 1.76 eV higher than the first, and the third 2.49 eV higher. The closest fit to one threefold level has a split-off energy of 1.91 eV. That doesn't count as a value, since levels so far apart may be unrelated, and fit by chance.", "Without the coupling, the valence edge isn't a threefold level that lies clear of the other bands, so it gets no split-off energy.", "The remaining notes are on the crystal's structure and ground state.", "Without spin–orbit coupling, a wide gap in r²SCAN of an oxide of Bi is typically within about 10% of the measured edge of absorption."]}, "run_times": {"this_property": ["r²SCAN+SOC single point with band energies (10 atoms, 81 k-points, with a search for the band edges over many further k-points): 7 s on 16 vCPUs (Intel Xeon)."]}}